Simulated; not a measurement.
{"formula": "ScHCl", "space_group": "R-3m", "property": "Seebeck coefficient against doping and temperature", "of": {"carriers": "electrons"}, "method": {"name": "Boltzmann equation at a constant relaxation time, on HSE06's bands with spin–orbit coupling, as our own script fitted them to its levels and r²SCAN's", "program": "The DFT code and BoltzTraP2 26.3.1", "known_error": "In our tests on five undoped semimetals at 300 K, it had the wrong sign in two, and missed the measured coefficients by 8 to 79 μV/K, while it gave another, Fe₂VAl, a false gap of about 1 eV. In later tests with the DFT code on ScAs and WSi₂, whose bands overlap by over 1 eV, it had the right signs, and missed their small coefficients by up to 7 μV/K. Our only test on a doped crystal whose bands overlap by over 0.1 eV in r²SCAN was Cu₃SbSe₄, which is really a semiconductor, and there it missed measured coefficients by up to 370 μV/K. Our checks add no k-points between the lines that a note describes, so a value can occasionally be off by several times what they show, above all where many bands cross near an edge, as in a supercell."}, "notes": ["Each mass is that of one parabolic band with as many electrons and the same conductivity or Seebeck coefficient. Those are of the electrons alone, and count the undoped crystal's own among them.", "While one sign of carrier conducts, the coefficient depends on how the relaxation time changes with energy, and not on its length. The second set of values has scattering in proportion to the density of states, which in doped crystals missed measurements by more, nearly always falling short, and sometimes had the wrong sign. Among undoped semimetals it had the measured sign in CoSi, NbP, NbAs, TaAs and ScAs, but on r²SCAN's bands not in Fe₂VAl.", "Doping only moves the Fermi level in the static crystal's bands, which is crude at 10²¹ per cm³. Phonon drag and polarons are left out, and whether the crystal can be so doped or so heated isn't calculated."], "caution": "Some of these results are doubtful; see the notes after them.", "structure": {"cell": {"a": 3.474, "c": 26.338}, "sites": [["Sc", "6c", 0, 0, 0.119], ["H", "6c", 0, 0, 0.195], ["Cl", "6c", 0, 0, 0.3912]], "relaxed_in": "r²SCAN+rVV10", "starting_structure": "a calculated one from the Materials Project"}, "values": {"net_doping_per_cm3": [1e+18, 1e+19, 1e+20, 1e+21], "seebeck_coefficient_microvolt_per_K": {"300 K": [-30, -30, -32, -31], "600 K": [-33, -34, -37, -51], "900 K": [-33, -33, -38, -61]}, "seebeck_coefficient_with_scattering_by_density_of_states_microvolt_per_K": {"300 K": [96, 95, 86, -4], "600 K": [94, 94, 96, 63], "900 K": [83, 83, 86, 89]}, "seebeck_coefficient_by_axis_microvolt_per_K": {"a": {"300 K": [-30, -30, -32, -31], "600 K": [-33, -34, -37, -51], "900 K": [-33, -33, -37, -61]}, "c": {"300 K": [null, null, null, null], "600 K": [null, null, null, null], "900 K": [null, null, null, null]}}, "conductivity_over_relaxation_time_1e18_per_ohm_m_s": {"300 K": [33, 33, 34, 46], "600 K": [35, 35, 36, 46], "900 K": [38, 38, 39, 47]}, "conductivity_over_relaxation_time_by_axis_1e18_per_ohm_m_s": {"a": {"300 K": [49, 49, 51, 69], "600 K": [52, 52, 54, 69], "900 K": [57, 57, 58, 71]}, "c": {"300 K": [null, null, null, null], "600 K": [null, null, null, null], "900 K": [null, null, null, null]}}, "undoped_seebeck_coefficient_microvolt_per_K": {"300 K": -30, "600 K": -33, "900 K": -33}, "undoped_seebeck_coefficient_with_scattering_by_density_of_states_microvolt_per_K": {"300 K": 96, "600 K": 94, "900 K": 83}, "undoped_seebeck_coefficient_by_axis_microvolt_per_K": {"a": {"300 K": -29, "600 K": -33, "900 K": -33}, "c": {"300 K": null, "600 K": null, "900 K": null}}, "undoped_conductivity_over_relaxation_time_1e18_per_ohm_m_s": {"300 K": 33, "600 K": 35, "900 K": 38}, "undoped_conductivity_over_relaxation_time_by_axis_1e18_per_ohm_m_s": {"a": {"300 K": 49, "600 K": 52, "900 K": 57}, "c": {"300 K": null, "600 K": null, "900 K": null}}, "undoped_carriers_of_each_sign_per_cm3": {"300 K": 4.6e+20, "600 K": 5e+20, "900 K": 5.7e+20}, "fermi_level_above_the_conduction_band_bottom_eV": {"300 K": [0.05, 0.05, 0.06, 0.12], "600 K": [0.03, 0.03, 0.04, 0.11], "900 K": [-0.01, 0.0, 0.01, 0.09]}, "conductivity_mass_in_electron_masses": {"300 K": [1.2, 1.2, 1.2, 1.3], "600 K": [1.3, 1.3, 1.3, 1.3], "900 K": [1.3, 1.3, 1.3, 1.4]}, "seebeck_mass_in_electron_masses": {"300 K": [3.3, 3.3, 3.3, 2.8], "600 K": [2.9, 2.9, 2.9, 2.7], "900 K": [2.7, 2.7, 2.7, 2.6]}, "highest_power_factor_over_relaxation_time_1e10_W_per_m_K2_s": {"300 K": 4.6, "600 K": 12, "900 K": 17}, "doping_at_that_power_factor_per_cm3": {"300 K": 7e+20, "600 K": 1e+21, "900 K": 1e+21}, "seebeck_coefficient_at_that_power_factor_microvolt_per_K": {"300 K": -33, "600 K": -51, "900 K": -61}, "overlap_of_these_bands_eV": 0.32}, "ground_state": {"method": "r²SCAN+rVV10", "program": "dft", "energy_above_hull_meV_per_atom": 0, "magnetic_order": "none"}, "notes_on_the_results": {"notes": ["The bands are r²SCAN's, corrected by a fit to HSE06's own levels at 62 k-points. Near the edges the fit misses a point that is left out of it by about 4 meV, on average.", "The bands have an overlap of 0.32 eV, against an overlap of 0.38 eV in r²SCAN with spin–orbit coupling. A narrow gap or an overlap can change much with the method, and these results with it.", "Within 0.3 eV of their bottom, the conduction bands have minima at the zone-boundary point k = (0.5, 0, 0.5) (3 valleys). Here k is in the reciprocal axes of the conventional cell. Valleys with a barrier of under 15 meV between them count as one. Where two bands cross, the interpolation can make the crossing look like a valley.", "The sums count the calculated bands' states within 1.2 eV of the band edges, with BoltzTraP2's limit on the Fermi function's argument (fd._FD_XMAX) set to 60. For the second set, our script finds the mean squared velocity at each energy in bins of 0.005 meV, on up to eight randomly shifted k-meshes.", "BoltzTraP2 interpolated the bands from 1,945 k-points that symmetry leaves distinct, and misses further points near the edges by about 1 meV. The crystal's lattice planes lie up to 8.8 Å apart, so each k-point near a band edge was put on a line of 16 across the zone, at right angles to those planes. As a check, the sums were repeated with lines of half as many, and with a Fourier series that is smoother from one line to the next, and on a coarser mesh of the interpolated bands, each time with other random shifts. That changes the given tables of Seebeck coefficients and conductivities by 2% or less, with a coefficient's size taken as at least 86 μV/K and at most 500. The values along an axis are null wherever it conducts under 2% as well as the best, since the fit's errors of a few meV can exceed the bands' own dispersion along it.", "If the real crystal has a gap, even HSE06 may leave it too narrow or closed, since the structure was relaxed without one, which can move the bonds that set it.", "The undoped crystal's own electrons and holes change the coefficient by 10 μV/K or more up to 10²¹ per cm³ at 300 K, up to 10²¹ at 600 K and up to 10²¹ at 900 K, and the second set's often at heavier doping and lower temperature too. Those values hang on the overlap, and on giving electrons and holes the same relaxation time.", "The undoped values hang on the overlap, and the coefficient above all on the assumption that electrons and holes have the same relaxation time. At 300, 600 and 900 K the two sets disagree even in its sign, so the bands alone don't settle it.", "The values without an axis are for grains of all orientations side by side. It can conduct under 5% as well along c as it does at best, so the coefficient there is of little use, and a few carriers of the other sign can set it.", "The highest power factor is sought among the dopings of 10¹⁷ to 10²¹ per cm³ that give the coefficient the carriers' own sign, and leave the Fermi level within 0.5 eV of the overlap. At 600 and 900 K it is still rising at one of those limits. At 300, 600 and 900 K its coefficient is under 100 μV/K in size, so the carriers' own conduction of heat would leave a poor thermoelectric."]}, "run_times": {"this_property": ["r²SCAN single point, 2 runs (6 atoms): 5 s (98 k-points) and 9 s (1,058 k-points) on 4 vCPUs (Intel Xeon).", "r²SCAN single point with band energies, 2 runs (6 atoms, 578 k-points): 6 s (bands at 8 k-points) and 15 s (bands at 267 k-points) on 4 vCPUs (Intel Xeon).", "r²SCAN single point with band energies (6 atoms, 578 k-points, bands at 1,008 k-points): 11 s on 16 vCPUs (AMD EPYC).", "r²SCAN+SOC single point with band energies, 7 runs (6 atoms, 722 k-points): from 7 s (bands at 14 k-points) to 15 s (bands at 60 k-points) on 16 vCPUs, summing to 75 s.", "Gaussian-process model of a hybrid's correction to the bands, 3 runs: 1 s each on 4 vCPUs (AMD EPYC), summing to 3 s.", "HSE06+SOC single point with band energies, 2 runs (6 atoms, 100 k-points, light settings): 37 s (bands at 20 k-points) and 50 s (bands at 28 k-points) on 16 vCPUs (AMD EPYC).", "r²SCAN+SOC single point with band energies, 6 runs (6 atoms, 722 k-points): from 14 s to 34 s (both of those: bands at 238 k-points) on 16 vCPUs (Intel Xeon), summing to 2.0 min.", "BoltzTraP2, band interpolation and Boltzmann transport, 4 runs (6 atoms, 6 bands): from 24 s (981 irreducible k-points) to 59 s (1,945 irreducible k-points) on 4 vCPUs (AMD EPYC), summing to 2.4 min.", "BoltzTraP2, band interpolation and search for valleys (6 atoms, 6 bands, 521 irreducible k-points): 7 s on 4 vCPUs (AMD EPYC).", "Together these used 90 vCPU-minutes."]}}